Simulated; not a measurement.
{"formula": "La2CoIr3As4", "space_group": "P-4m2", "property": "electric field gradients and quadrupole couplings", "method": {"name": "r²SCAN", "program": "dft", "known_error": "These runs use the DFT code's usual PAW data, as the ground state did."}, "notes": ["The gradients are for atoms at rest. Vzz is the tensor's principal value of largest size. A coupling is the size of eQVzz/h, for the isotope's tabulated quadrupole moment Q (Stone, IAEA, INDC(NDS)-0833, 2021). A site's number counts its element's sites in the structure's order.", "Spin–orbit coupling is left out, which can move the gradients at and beside Ir. In our tests it moved some heavy elements' by next to nothing, and Bi's in Bi₂Se₃ by over half.", "The gradients are those of the magnetic state, whose order, uneven filling of the orbitals or slight distortion can give a site a gradient or an asymmetry that the structure's symmetry forbids. Where it makes a site's atoms differ, the largest is given. An NQR line leaves out the hyperfine field of that order, which would split it.", "The remaining notes are on the crystal's structure and ground state.", "r²SCAN puts the magnetic metals Cr, Fe and Co too low in energy beside many of their compounds, so one that has been made can seem unstable, most of all where that element is among its competing phases.", "r²SCAN can give a metal moments that are too large, or that the real one lacks, and can choose the wrong order."], "caution": "Some of these results are doubtful; see the notes after them.", "values": {"sites": {"La": {"Vzz_1e21_V_per_m2": -1.47, "asymmetry": 0.58, "isotope": "139La", "quadrupole_coupling_size_MHz": 7.31, "highest_NQR_line_MHz": 1.51}, "Co": {"Vzz_1e21_V_per_m2": -3.07, "asymmetry": 0.0, "isotope": "59Co", "quadrupole_coupling_size_MHz": 31.2, "highest_NQR_line_MHz": 6.69}, "Ir1": {"Vzz_1e21_V_per_m2": -4.64, "asymmetry": 0.0, "Vzz_axis": "along c", "isotope": "191Ir", "quadrupole_coupling_size_MHz": 91.5, "highest_NQR_line_MHz": 45.8}, "Ir2": {"Vzz_1e21_V_per_m2": -4.86, "asymmetry": 0.21, "Vzz_axis": "along c (towards a neighbouring As)", "isotope": "191Ir", "quadrupole_coupling_size_MHz": 96.0, "highest_NQR_line_MHz": 48.3}, "As1": {"Vzz_1e21_V_per_m2": -6.4, "asymmetry": 0.0, "isotope": "75As", "quadrupole_coupling_size_MHz": 48.2, "highest_NQR_line_MHz": 24.1}, "As2": {"Vzz_1e21_V_per_m2": -6.48, "asymmetry": 0.0, "isotope": "75As", "quadrupole_coupling_size_MHz": 48.7, "highest_NQR_line_MHz": 24.3}, "As3": {"Vzz_1e21_V_per_m2": -0.42, "asymmetry": 0.76, "isotope": "75As", "quadrupole_coupling_size_MHz": 3.12, "highest_NQR_line_MHz": 1.71}}}, "structure": {"cell": {"a": 4.362, "c": 9.753}, "sites": [["La", "2g", 0, 0.5, 0.2526], ["Co", "1a", 0, 0, 0], ["Ir", "1b", 0.5, 0.5, 0], ["Ir", "2g", 0, 0.5, 0.6157], ["As", "1c", 0.5, 0.5, 0.5], ["As", "1d", 0, 0, 0.5], ["As", "2g", 0, 0.5, 0.8725]], "relaxed_in": "r²SCAN", "starting_structure": "a calculated one from the Alexandria database"}, "ground_state": {"method": "r²SCAN", "program": "dft", "energy_above_hull_meV_per_atom": 39, "magnetic_order": "antiferromagnetic"}, "notes_on_the_results": {"notes": ["By Löwdin's projections in the DFT code, Ir1's d orbitals hold 8.15 electrons, and dxy + dx²−y² − (dxz + dyz)/2 − dz² is −0.17, with z along the axis of Vzz; Ir2's d orbitals hold 8.08 electrons, and dxy + dx²−y² − (dxz + dyz)/2 − dz² is −0.16, with z along the axis of Vzz. These counts move charge from anions to cations, so they compare only between sites with like neighbours, and to about 0.03 electron. A positive imbalance makes Vzz more positive, but uneven p orbitals, which aren't counted, often outweigh it.", "The gradient at Ir1 and Ir2 is less sure than the known error says.", "At La, Co, As1, As2 and As3, a coarser mesh of k-points may change the gradient by up to a quarter, or by 0.04 × 10²¹ V/m² where it is small."]}, "run_times": {"this_property": ["r²SCAN single point with electric field gradients (20 atoms, 512 k-points, spin-polarised): 10 min on 16 vCPUs (Intel Xeon).", "r²SCAN single point with electric field gradients on a coarser k-mesh as a check (20 atoms, 243 k-points, spin-polarised): 7.6 min on 4 vCPUs (Intel Xeon).", "r²SCAN single point (20 atoms, 256 k-points, spin-polarised): 2.6 min on 16 vCPUs (AMD EPYC).", "Together these used 3.9 vCPU-hours."]}}